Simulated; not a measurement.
{"formula": "FeNbTe5", "space_group": "P2_1/m", "property": "relaxed structure and formation energy", "method": {"name": "r²SCAN+rVV10", "program": "dft", "known_error": "On layered crystals in our tests, it missed measured formation enthalpies by 0.08 eV per atom and volumes by 1.9% on average. Its competing phases and elements may have used any of our builds. Put on one zero, their energies agreed within 0.13 meV per atom in nine of ten, but about one magnetic run in fifty ended in another state."}, "notes": ["The values with spin–orbit coupling rest on a further run, with no atom moved and the spins started along c. All the others leave it out.", "The hull is built from a list of measured and predicted phases of these elements, in the same method. Most of those were relaxed by a learned potential and then loosely by DFT, which in a few left the potential's cell as it was.", "In our tests the cohesive energies of 22 transition metals missed by 0.4 eV per atom on average, and a compound carries its elements' errors in proportion.", "The states at the Fermi level are averaged over about 0.1 eV.", "A label such as Te1 counts that element's sites, in the structure's order.", "The formation energy is relative to ferromagnetic bcc Fe, bcc Nb and trigonal Te.", "r²SCAN+rVV10 can give a metal moments that are too large, or that the real one lacks, and can choose the wrong order."], "caution": "Some of these results are doubtful; see the notes after them.", "values": {"formation_energy_eV_per_atom": -0.267, "energy_above_hull_meV_per_atom": 37, "cohesive_energy_eV_per_atom": 3.73, "band_gap_eV": 0.0, "states_at_fermi_level_per_eV_per_atom": 0.37, "unenhanced_sommerfeld_coefficient_mJ_per_K2_per_mol_of_atoms": 0.87, "density_g_per_cm3": 6.85, "volume_Å3_per_atom": 27.23, "magnetic_order": "antiferromagnetic", "kind_of_order_is_decided_in_this_method": true, "net_moment_μB_per_formula_unit": 0.0, "formation_energy_with_spin_orbit_eV_per_atom": -0.263, "band_gap_with_spin_orbit_eV": 0.0, "states_at_fermi_level_with_spin_orbit_per_eV_per_atom": 0.4, "dimensions_of_bonding": 2, "is_polar": false, "nearest_neighbours_Å": {"Fe–Te": 2.63, "Te–Te": 2.81, "Nb–Te": 2.85}, "neighbours": {"Fe": "6 Te at 2.63 to 2.89 Å [FeTe₆ octahedron, angles 77 to 103°]", "Nb": "8 Te (4 at 2.85, 2 at 2.87 and 2 at 2.96 Å)", "Te1": "3 Nb (2 at 2.85 and 1 at 2.96 Å) and 1 Fe at 2.89 Å", "Te2": "3 Fe (1 at 2.63 and 2 at 2.65 Å)", "Te3 and Te4": "1 Te at 2.81 Å and 2 Nb at 2.85 to 2.87 Å", "Te5": "2 Fe at 2.76 Å and 1 Nb at 2.96 Å"}, "shortest_distances_of_other_pairs_Å": {"Fe–Fe": 3.3, "Nb–Nb": 3.72}, "lowest_mixture_of_other_formulas": [{"formula": "NbTe4", "space_group": "P4/ncc", "share_of_atoms": 0.714, "formation_energy_eV_per_atom": -0.385, "structure_is_from": "the Materials Project"}, {"formula": "FeTe", "space_group": "Cmme", "share_of_atoms": 0.286, "formation_energy_eV_per_atom": -0.103, "structure_is_from": "the Materials Project"}], "energy_above_that_mixture_meV_per_atom": 37}, "structure": {"cell": {"a": 9.921, "b": 3.718, "c": 11.208, "beta": 112.75}, "sites": [["Fe", "2e", 0.0483, 0.25, 0.4014], ["Nb", "2e", 0.7726, 0.25, 0.8738], ["Te", "2e", 0.0126, 0.25, 0.1331], ["Te", "2e", 0.1571, 0.25, 0.6562], ["Te", "2e", 0.3307, 0.25, 0.9859], ["Te", "2e", 0.4535, 0.25, 0.2577], ["Te", "2e", 0.7469, 0.25, 0.6016]], "relaxed_in": "r²SCAN+rVV10", "before_relaxation": {"source": "a guess, made by putting other elements into a structure that a learned potential had relaxed, and scaling its cell", "space_group": "P2_1/m", "cell": {"a": 10.43, "b": 3.716, "c": 10.91, "beta": 115}, "sites": [["Fe", "2e", 0.0667, 0.25, 0.3933], ["Nb", "2e", 0.782, 0.25, 0.8669], ["Te", "2e", 0.0175, 0.25, 0.1345], ["Te", "2e", 0.1243, 0.25, 0.6512], ["Te", "2e", 0.3197, 0.25, 0.9979], ["Te", "2e", 0.4416, 0.25, 0.2513], ["Te", "2e", 0.747, 0.25, 0.5872]]}}, "notes_on_the_results": {"notes": ["DFT reaches this structure both by itself and after a learned potential has taken the relaxation's first steps. No distortion of lower symmetry was looked for, except any that an order of spins or orbitals brings, so the crystal may be unstable against one.", "Through its 6 Te, Fe shares edges with 4 Fe and 2 Nb, and a corner with 1 Nb. Through its 8 Te, Nb shares faces with 2 Nb, edges with 2 Fe and 2 Nb, and a corner with 1 Fe.", "The strongest bonds, judged by their lengths, form layers, and the shortest contact between those is Te–Te at 3.74 Å.", "Another structure of this formula, one built by analogy with a form of NbNiTe₅, in space group Cmcm, lies 1 meV per atom below the crystal, which counts as a tie, and has nearly the same volume.", "A non-collinear magnetic order, of which none was calculated, is likely to be lower.", "In its magnetic order, a distortion strains the crystal by up to 0.6% and shifts atoms by up to 0.08 Å, which is averaged out in the structure that is given."]}, "run_times": {"relaxation_and_ground_state": ["The learned potential PET-OMat, first guess at the structure, which DFT may not use (14 atoms): 12 s on 4 vCPUs (AMD EPYC).", "r²SCAN+rVV10 single point, 2 runs (14 atoms, 24 k-points, spin-polarised): 36 to 49 s each on 4 vCPUs (Intel Xeon).", "r²SCAN+rVV10 single point, 13 runs (light settings): from 12 s (14 atoms, 140 k-points) to 91 s (28 atoms, 72 k-points, spin-polarised) on 16 vCPUs, summing to 9.5 min.", "r²SCAN+rVV10 relaxation, 10 runs (spin-polarised): from 26 s (14 atoms, 48 k-points, 9 steps) to 4.2 min (28 atoms, 60 k-points, 9 steps) on 16 vCPUs, summing to 19 min.", "r²SCAN+rVV10 single point with band energies (28 atoms, 192 k-points, bands at 148 k-points, spin-polarised): 2.6 min on 16 vCPUs (AMD EPYC).", "r²SCAN+rVV10 single point with density of states (28 atoms, 36 k-points, 288-point k-mesh for the density of states, spin-polarised): 3.5 min on 16 vCPUs (Intel Xeon).", "r²SCAN+rVV10+SOC single point with density of states (28 atoms, 36 k-points, 288-point k-mesh for the density of states): 4.7 min on 16 vCPUs (AMD EPYC).", "Together these used 10 vCPU-hours."]}}